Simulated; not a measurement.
{"formula": "BaSr2Zn9", "space_group": "R-3m", "property": "electric field gradients and quadrupole couplings", "method": {"name": "r²SCAN", "program": "dft", "known_error": "In our tests on 74 crystals, 83 quadrupole couplings of various elements lay typically 10% from the measured ones, and within 25% four times in five, though small ones can be far off."}, "notes": ["The gradients are for atoms at rest. Vzz is the tensor's principal value of largest size. A coupling is the size of eQVzz/h, for the isotope's tabulated quadrupole moment Q (Stone, IAEA, INDC(NDS)-0833, 2021). A site's number counts its element's sites in the structure's order."], "caution": "Some of these results are doubtful; see the notes after them.", "structure": {"cell": {"a": 5.759, "c": 26.275}, "sites": [["Ba", "3a", 0, 0, 0], ["Sr", "6c", 0, 0, 0.1442], ["Zn", "3b", 0, 0, 0.5], ["Zn", "6c", 0, 0, 0.3348], ["Zn", "18h", 0.1654, 0.8346, 0.2529]], "relaxed_in": "r²SCAN", "starting_structure": "a calculated one from the Alexandria database"}, "values": {"sites": {"Ba": {"Vzz_1e21_V_per_m2": 8.68, "asymmetry": 0.0, "isotope": "137Ba", "quadrupole_coupling_size_MHz": 49.5, "highest_NQR_line_MHz": 24.8}, "Sr": {"Vzz_1e21_V_per_m2": null}, "Zn1": {"Vzz_1e21_V_per_m2": 0.91, "asymmetry": 0.0, "Vzz_axis": "along c", "isotope": "67Zn", "quadrupole_coupling_size_MHz": 2.7, "highest_NQR_line_MHz": 0.809}, "Zn2": {"Vzz_1e21_V_per_m2": -2.93, "asymmetry": 0.0, "Vzz_axis": "along c", "isotope": "67Zn", "quadrupole_coupling_size_MHz": 8.65, "highest_NQR_line_MHz": 2.59}, "Zn3": {"Vzz_1e21_V_per_m2": -1.48, "asymmetry": 0.04, "Vzz_axis": "at 30° to its shortest bond (to Zn)", "isotope": "67Zn", "quadrupole_coupling_size_MHz": 4.36, "highest_NQR_line_MHz": 1.31}}}, "ground_state": {"method": "r²SCAN", "program": "dft", "energy_above_hull_meV_per_atom": 72, "magnetic_order": "none"}, "notes_on_the_results": {"notes": ["In 10²¹ V/m², Vzz comes out as +0.07 (asymmetry 0.00) at Sr. That isn't given as a value, since it changes much with the k-points.", "At Zn1, a coarser mesh of k-points changes the gradient by 9%.", "At Ba, a coarser mesh of k-points may change the gradient by up to a quarter, or by 0.04 × 10²¹ V/m² where it is small."]}, "run_times": {"this_property": ["r²SCAN single point with electric field gradients (12 atoms, 864 k-points): 9 s on 16 vCPUs (AMD EPYC).", "r²SCAN single point with electric field gradients (12 atoms, 392 k-points): 22 s on 4 vCPUs (AMD EPYC).", "Together these used 3.9 vCPU-minutes."]}}